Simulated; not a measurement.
{"property": "adsorption energy", "adsorbate": "O2", "adsorbate_name": "oxygen", "adsorbate_formula": "O2", "surface": "bare C54-TiSi₂(001)", "series": ["Adsorption of light diatomic gases on bare C54-TiSi₂(001), changing the molecule", "Adsorption of oxidants on bare C54-TiSi₂(001), changing the oxidant", "Adsorption of O2 on bare silicides and aluminides, changing the compound"], "definition": "The energy of the slab with one adsorbate, less those of the relaxed clean slab and the free adsorbate, so that a negative one means binding. It has no zero-point, thermal or spin–orbit term.", "method": "Plane-wave PAW DFT, with a dipole correction and Gaussian smearing of 0.2 eV, extrapolated to none. r²SCAN+rVV10 relaxed the slabs at a cutoff of 570 eV with a shifted 2×2 mesh, and their energies are single points with a Γ-centred 3×3 mesh. rev-vdW-DF2, vdW-DF2, optB88-vdW and RPBE each relaxed the lowest structure and its references again, with no search of its own (so a looser form may be lower in it) and with the slab scaled to its own lattice, at 510 eV (570 for vdW-DF2 and optB88-vdW). The free adsorbate is in a box, at Γ with 0.01 eV of smearing. The DFT code's cutoffs are the middle of a smooth edge, and its single points have its search for lower electronic states. Its runs with the adsorbate are spin-polarised, with a free moment.", "slab": "The slab was cut from the bulk crystal, with 4 atomic layers. The lowest 2 are held at the bulk's places. Its cell has 32 Ti and 64 Si, and one adsorbate on one side, which is 0.64 per nm².", "search": "The learned potential PET-MAD with D3 and another learned potential proposed poses from 208 starts and 24 further moves. DFT took a few steps in 12 trials, and went on to relax 5. The search was for the whole molecule, and didn't look for its reactions, whose products may lie much lower. Starts were put in contact, so a barrier may lie between the gas and a structure here.", "known_errors": "This sort of face wasn't checked against measurements. On others r²SCAN+rVV10 mostly bound small adsorbates too strongly, with mean errors of 23% for atoms, radicals and CO on bare metals, 31% for other molecules there and 41% on bare conducting compounds. Against the RPA on its own structures, on Cu, Ru, Mo and TiN, r²SCAN+rVV10 bound molecules more strongly by 0.42 eV on average (44%, in 38 cases), and atoms and radicals by 0.45 eV (12%, in 17). rev-vdW-DF2 did so by 21% and 13%. In 70 random cases, two searches that were at least as thorough as this one differed by over 0.05 eV in five (by up to 1.2 eV, or about 50%), and in a sixth only one of them found a minimum with the molecule whole. So a lower structure is missed in a few per cent or more. In 25 cases, 1.3 to 2 times the area moved the energy by 0.02 eV on average (1%), and 0.19 at most. On ten metallic faces two more held layers moved CO's and O's energies by 0.06 eV on average (2%), and by 0.13 at most.", "notes": ["This four-layer slab takes a slight (2×1) distortion, which is calculated and not a measured one.", "The energies here count from a higher, metastable form."], "adsorption_energy_eV": {"r²SCAN+rVV10": -3.55, "rev-vdW-DF2": -3.61, "vdW-DF2": null, "optB88-vdW": -3.67, "RPBE": -2.94}, "why_null": {"vdW-DF2": "The slab doesn't keep its form in that functional, where atoms of the clean one moved by up to 1.1 Å."}, "agreement": "The 4 functionals agree on the sign. They span 0.73 eV, or 21% of r²SCAN+rVV10's value.", "lower_product_from_another_start": {"about": "So in r²SCAN+rVV10 the whole adsorbate is at best metastable. The barrier to this wasn't calculated and may be high, and other products may lie lower.", "binding": "It is split into 2 × O (bonded to the surface's Si and Ti). Within the adsorbate 1 O–O bond opened. Within the slab 2 Si–Si and 3 Si–Ti bonds opened and 2 Si–Si bonds formed.", "energy_from_the_same_zero_eV": {"r²SCAN+rVV10": -8.28, "rev-vdW-DF2": -8.04, "vdW-DF2": null, "optB88-vdW": -8.57, "RPBE": -7.11}, "why_null": {"vdW-DF2": "The slab doesn't keep its form in that functional, where atoms of the clean one moved by up to 1.1 Å."}}, "log10_of_the_desorption_rate_per_s": {"about": "Only an estimate, which takes the binding energy for the barrier. Its prefactor of 1e15 per second is assumed, and could be off by two or three powers of ten. Each 0.1 eV of error in the energy is about another, and r²SCAN+rVV10 mostly binds too strongly, so the true rate is probably higher, and may lie outside the range. A reaction may come first.", "150 °C": {"r²SCAN+rVV10": -27, "range_over_the_functionals": [-29, -20]}, "300 °C": {"r²SCAN+rVV10": -16, "range_over_the_functionals": [-17, -11]}}, "in_r²SCAN+rVV10": {"geometry": {"about": "A bond here is a distance within 0.4 Å of the sum of two covalent radii, or 0.3 Å with H.", "binding": "1 of its O is bonded to 1 Ti of the surface; 1 of its O is bonded to 1 Si of the surface.", "bonds_to_the_surface": {"adsorbate O to surface Ti": {"ang": [1.89], "bond_index_ICOBI": [0.8]}, "adsorbate O to surface Si": {"ang": [1.73], "bond_index_ICOBI": [0.62]}}, "height_of_its_lowest_O_over_the_outermost_Si_and_Ti_ang": 1.71, "its_most_changed_bonds_free_and_adsorbed_ang": {"O–O": [[1.205, 1.446]]}, "largest_move_in_the_slab_but_for_H_ang": {"Si": 0.38}, "shortest_distance_to_its_periodic_images_ang": 11.62}, "parts_of_the_energy_eV": {"straining_the_slab": 0.29, "straining_the_adsorbate": 1.35, "joining_the_two_in_those_shapes": -5.19}, "rVV10's_term_within_the_whole_eV": -0.14, "bader_charges_e": {"net_on_the_adsorbate's_atoms": -1.42, "at_its_closest_bonds_before_and_after": {"surface Ti": [1.23, 1.44], "adsorbate O": [0.0, -0.6], "surface Si": [-0.58, 0.34]}}, "dipole_of_the_free_adsorbate_debye": 0.0, "work_function_clean_and_covered_eV": [3.84, 4.12], "d_band_centre_of_the_clean_site_from_the_fermi_level_eV": {"Ti": 0.96}, "moments_muB": {"free_adsorbate": 2.0, "clean_slab": 0.0, "slab_with_the_adsorbate": 0.0, "of_which_on_the_adsorbate_by_hirshfeld": 0.0}, "vibrations": {"about": "Harmonic and unscaled. The slab is fixed but for atoms bonded to the adsorbate (unless 6.5 or more times as heavy as their partner), so some modes are partly the slab's. The zero-point change is with all of it fixed. The adsorbed list has only modes with over 12% of their kinetic energy on the adsorbate. Modes against the surface are rough, and those under 100 cm⁻¹ aren't listed.", "free_per_cm": [1627], "adsorbed_per_cm": [839, 684, 503, 312, 256, 241, 203, 195, 182, 149, 108], "change_of_zero_point_energy_on_adsorption_eV": 0.05}, "structure": {"about": "In Å, from the slab's nearest atom, with z along the outward normal.", "cell_ang": [[12.547, 0.0, 0.0], [-1.763, 12.492, 0.0], [0.0, 0.0, 23.0]], "adsorbate": ["O -0.06 0.59 1.63", "O 0.91 1.66 1.61"], "nearest_atoms_of_the_slab": ["Si 0.00 0.00 0.00", "Ti 1.77 2.22 0.02", "Si -1.09 2.93 -0.19", "Si 2.62 -0.47 -0.08", "Ti -2.78 0.74 -0.15", "Si -1.86 -1.73 -0.09", "Si 0.91 4.73 -0.12", "Ti 0.85 -2.46 -0.13", "Ti -0.46 1.46 -2.13", "Si 4.50 1.50 -0.12"]}}, "as_the_other_functionals_relaxed_it": {"rev-vdW-DF2": {"lattice_longer_by_percent": 0.6, "bond_from_its_O_to_Ti_ang": 1.9}, "optB88-vdW": {"lattice_longer_by_percent": 1.0, "bond_from_its_O_to_Ti_ang": 1.9}, "RPBE": {"lattice_longer_by_percent": 1.3, "bond_from_its_O_to_Ti_ang": 1.92}}, "orbital_levels_from_the_vacuum_eV": {"about": "An empty level within 1.2 eV of the vacuum is left out.", "r²SCAN+rVV10": {"free_adsorbate": {"highest_filled": -7.38, "lowest_empty": -3.94}}}, "runs_below": "They are those on the slab with its adsorbate, and any that ran out of memory. The references' had like inputs, and are left out with their warnings. The first steps were stopped after six on purpose, which the DFT code can call a failure.", "run_times": ["relaxations with a learned potential, and not DFT (98 atoms): 28 s on one shared H100.", "search for poses with the learned potential PET-MAD-S 1.6.0 and D3 (98 atoms): 926 s on 16 vCPUs (AMD EPYC).", "run in the DFT code that needed more memory, 3 runs: 457 to 1,334 s each on 8 vCPUs (AMD EPYC).", "r²SCAN+rVV10 first steps from several poses in the DFT code (98 atoms): 1,239 s on 16 vCPUs (AMD EPYC).", "r²SCAN+rVV10 first steps from several poses in the DFT code, 3 runs (98 atoms): 425 to 2,281 s each on 8 vCPUs (AMD EPYC).", "r²SCAN+rVV10 relaxation, 4 runs (98 atoms): 341 to 1,069 s each on 8 vCPUs (AMD EPYC).", "r²SCAN+rVV10 forces at displaced structures, for vibrations, in the DFT code (98 atoms): 4,579 s on 16 vCPUs (AMD EPYC).", "r²SCAN+rVV10 single point (98 atoms): 1,278 s on 16 vCPUs (AMD EPYC).", "r²SCAN+rVV10 single point (98 atoms): 371 s on 8 vCPUs (AMD EPYC).", "rev-vdW-DF2 relaxation, 2 runs (98 atoms): 165 to 244 s each on 8 vCPUs (AMD EPYC).", "rev-vdW-DF2 single point, 2 runs (98 atoms): 77 to 100 s each on 8 vCPUs (AMD EPYC).", "vdW-DF2 relaxation, 2 runs (98 atoms): 372 to 493 s each on 8 vCPUs (AMD EPYC).", "vdW-DF2 single point, 2 runs (98 atoms): 103 to 164 s each on 8 vCPUs (AMD EPYC).", "optB88-vdW relaxation, 2 runs (98 atoms): 243 to 281 s each on 8 vCPUs (AMD EPYC, Intel Xeon).", "optB88-vdW single point, 2 runs (98 atoms): 142 to 148 s each on 8 vCPUs (AMD EPYC).", "RPBE relaxation, 2 runs (98 atoms): 180 to 191 s each on 8 vCPUs (AMD EPYC).", "RPBE single point, 2 runs (98 atoms): 106 to 114 s each on 8 vCPUs (AMD EPYC)."]}